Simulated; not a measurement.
{"formula": "Li3SrOsN3", "space_group": "R-3", "property": "band gap", "method": {"name": "HSE06, without phonons or spin–orbit coupling", "program": "dft", "known_error": "In our one test on a magnet of a 4d or 5d metal HSE06's gap was about 2 eV wider than the measured one, and in 44 magnetic insulators of 3d metals it missed by 0.7 eV on average."}, "notes": ["Whether the gap is direct is judged in the zone of the magnetic cell, which is twice as large as the crystal's primitive cell and folds its bands.", "Spin–orbit coupling, which is left out, may change this gap.", "An atomic sphere holds only a third to three quarters of a 4d or 5d ion's spin.", "The remaining notes are on the crystal's structure and ground state.", "The magnetic orders were compared without spin–orbit coupling, which is strong on Os, and can change which is lowest.", "r²SCAN can choose the wrong magnetic order, or give one to a crystal that really has none."], "caution": "Some of these results are doubtful; see the notes after them.", "structure": {"cell": {"a": 5.874, "c": 19.557}, "sites": [["Li", "18f", 0.0246, 0.3934, 0.3686], ["Sr", "6c", 0, 0, 0.1624], ["Os", "6c", 0, 0, 0.4387], ["N", "18f", 0.0041, 0.3072, 0.5935]], "relaxed_in": "r²SCAN", "starting_structure": "a calculated one, made by putting other elements into a structure from the Materials Project or the Crystallography Open Database and relaxing it with the learned potential PET-OMat"}, "values": {"band_gap_eV": 0.88, "gap_type": "indirect", "least_direct_gap_eV": 0.97, "band_gap_with_spin_orbit_eV": null, "sizes_of_the_largest_moments_within_atomic_spheres_μB": {"Os": 0.44}}, "ground_state": {"method": "r²SCAN", "program": "dft", "energy_above_hull_meV_per_atom": 20, "band_gap_eV": 0.19, "band_gap_with_spin_orbit_eV": 0.16, "magnetic_order": "antiferromagnetic"}, "notes_on_the_results": {"notes": ["HSE06 can hold up moments and open a false gap in a compound of a 4d or 5d metal that is really a metal, as many ruthenates and molybdates are.", "HSE06 with spin–orbit coupling isn't set up here for magnets. The change that the coupling makes in r²SCAN would leave a gap of 0.85 eV, but what it does to this partly filled shell there needn't hold in HSE06.", "The remaining notes are on the crystal's structure and ground state.", "Calculated moments can open a gap as narrow as this crystal's in one that is really a metal, as r²SCAN's do in TaSe₂, though a real gap may also be wider."]}, "run_times": {"this_property": ["HSE06 single point with band energies, 3 runs (32 atoms, 18 k-points, spin-polarised): from 44 s (bands at 8 k-points) to 6.0 min (bands at 11 k-points) on 16 vCPUs, summing to 7.5 min.", "PBEsol+U single point, 4 runs (32 atoms, 8 k-points, spin-polarised): 17 to 29 s each on 4 vCPUs (Intel Xeon), summing to 82 s.", "PBEsol+U search for the lowest filling of the orbitals (32 atoms, 8 k-points, spin-polarised, light settings): 18 s on 4 vCPUs (Intel Xeon).", "Together these used 2.1 vCPU-hours."]}}